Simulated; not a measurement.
{"series": "Ions by the loss of H from AsH₃₋ₙ(NEtMe)ₙ, in the gas", "what_changes": "the number of H ligands that NEtMe replaces, n", "about": "These values are gathered from the members' own records, and the series may have further members that aren't given here. A pair of members is compared in the methods that have both. The methods disagree on it if two put it in opposite orders, each by more than any stated margin, and it's otherwise too close to tell if one is within that margin. Signs are counted likewise. A percentage is null where the mean size is within the margin. Agreement between methods doesn't show that they're right.", "quantities": [{"quantity": "the threshold at 0 K of dissociative attachment, with the electron on what is lost, in eV", "methods_and_checks": ["A threshold is the least energy that an electron has to bring for the parts at rest, with no barrier or resonance calculated, and a negative one means that the step gives out energy. Single points in PySCF, in a triple-zeta basis with diffuse functions (quadruple zeta for CCSD(T)), on ωB97X-D3(BJ) structures, with a shared spin–orbit shift and, unless the value is vertical, zero-point energy. A member may never have been made. Each ion has the lowest form that any start reached. Other isomers weren't searched for, and may lie lower. Thresholds of attachment aren't checked against measurements."], "members": [{"member": "e⁻ + AsH3 → AsH2 + H⁻", "ωB97M-V": 2.33, "PBE0-D3(BJ)": 2.45, "r²SCAN-D4": 2.38, "B2GP-PLYP-D3(BJ)": 2.52, "CCSD(T)": 2.39}, {"member": "e⁻ + AsH2(NEtMe) → AsH(NEtMe) + H⁻", "ωB97M-V": 2.05, "PBE0-D3(BJ)": 2.13, "r²SCAN-D4": 2.03, "B2GP-PLYP-D3(BJ)": 2.22, "CCSD(T)": 2.12}, {"member": "e⁻ + AsH(NEtMe)2 → As(NEtMe)2 + H⁻", "ωB97M-V": 2.1, "PBE0-D3(BJ)": 2.18, "r²SCAN-D4": 2.06, "B2GP-PLYP-D3(BJ)": 2.28, "CCSD(T)": 2.18}], "agreement": {"margin": 0.05, "all methods": {"on_each_member's_sign": {"agree": 3, "disagree": 0}, "on_each_pair's_order": {"agree": 2, "disagree": 0, "too_close_to_tell": 1}}, "PBE0-D3(BJ) against ωB97M-V": {"on_each_member's_sign": {"agree": 3, "disagree": 0}, "on_each_pair's_order": {"agree": 2, "disagree": 0, "too_close_to_tell": 1}, "mean_difference": 0.0933, "mean_absolute_difference_as_percent_of_the_mean_size": 4.3, "mean_absolute_difference_in_changes_between_members_as_percent_of_their_mean_size": 14.3}, "r²SCAN-D4 against ωB97M-V": {"on_each_member's_sign": {"agree": 3, "disagree": 0}, "on_each_pair's_order": {"agree": 2, "disagree": 0, "too_close_to_tell": 1}, "mean_difference": -0.00333, "mean_absolute_difference_as_percent_of_the_mean_size": 1.7, "mean_absolute_difference_in_changes_between_members_as_percent_of_their_mean_size": 32.1}, "B2GP-PLYP-D3(BJ) against ωB97M-V": {"on_each_member's_sign": {"agree": 3, "disagree": 0}, "on_each_pair's_order": {"agree": 2, "disagree": 0, "too_close_to_tell": 1}, "mean_difference": 0.18, "mean_absolute_difference_as_percent_of_the_mean_size": 8.3, "mean_absolute_difference_in_changes_between_members_as_percent_of_their_mean_size": 7.1}, "CCSD(T) against ωB97M-V": {"on_each_member's_sign": {"agree": 3, "disagree": 0}, "on_each_pair's_order": {"agree": 2, "disagree": 0, "too_close_to_tell": 1}, "mean_difference": 0.07, "mean_absolute_difference_as_percent_of_the_mean_size": 3.2, "mean_absolute_difference_in_changes_between_members_as_percent_of_their_mean_size": 7.1}}}, {"quantity": "the threshold at 0 K of dissociative ionisation, in eV", "methods_and_checks": ["A threshold is the least energy that an electron has to bring for the parts at rest, with no barrier or resonance calculated, and a negative one means that the step gives out energy. Single points in PySCF, in a triple-zeta basis with diffuse functions (quadruple zeta for CCSD(T)), on ωB97X-D3(BJ) structures, with a shared spin–orbit shift and, unless the value is vertical, zero-point energy. A member may never have been made. Each ion has the lowest form that any start reached. Other isomers weren't searched for, and may lie lower. The check that follows covers only the members that are marked as within it. On 16 measured thresholds of dissociative ionisation (of halomethanes, three hydrides and three carbonyls), ωB97M-V is off by a mean of 0.25 eV (2.1%), which passes the limit of 3% that was set beforehand, as do its trends."], "members": [{"member": "e⁻ + AsH3 → AsH2⁺ + H + 2 e⁻", "note": "It's within the check.", "ωB97M-V": 12.41, "PBE0-D3(BJ)": 12.53, "r²SCAN-D4": 12.72, "B2GP-PLYP-D3(BJ)": 12.38, "CCSD(T)": 12.46}, {"member": "e⁻ + AsH2(NEtMe) → AsH(NEtMe)⁺ + H + 2 e⁻", "ωB97M-V": 9.48, "PBE0-D3(BJ)": 9.41, "r²SCAN-D4": 9.41, "B2GP-PLYP-D3(BJ)": 9.31, "CCSD(T)": 9.42}, {"member": "e⁻ + AsH(NEtMe)2 → As(NEtMe)2⁺ + H + 2 e⁻", "ωB97M-V": 8.57, "PBE0-D3(BJ)": 8.46, "r²SCAN-D4": 8.4, "B2GP-PLYP-D3(BJ)": 8.37, "CCSD(T)": 8.53}], "agreement": {"margin": 0.05, "all methods": {"on_each_member's_sign": {"agree": 3, "disagree": 0}, "on_each_pair's_order": {"agree": 3, "disagree": 0}}, "PBE0-D3(BJ) against ωB97M-V": {"on_each_member's_sign": {"agree": 3, "disagree": 0}, "on_each_pair's_order": {"agree": 3, "disagree": 0}, "mean_difference": -0.02, "mean_absolute_difference_as_percent_of_the_mean_size": 1.0, "mean_absolute_difference_in_changes_between_members_as_percent_of_their_mean_size": 6.0}, "r²SCAN-D4 against ωB97M-V": {"on_each_member's_sign": {"agree": 3, "disagree": 0}, "on_each_pair's_order": {"agree": 3, "disagree": 0}, "mean_difference": 0.0233, "mean_absolute_difference_as_percent_of_the_mean_size": 1.8, "mean_absolute_difference_in_changes_between_members_as_percent_of_their_mean_size": 12.5}, "B2GP-PLYP-D3(BJ) against ωB97M-V": {"on_each_member's_sign": {"agree": 3, "disagree": 0}, "on_each_pair's_order": {"agree": 3, "disagree": 0}, "mean_difference": -0.133, "mean_absolute_difference_as_percent_of_the_mean_size": 1.3, "mean_absolute_difference_in_changes_between_members_as_percent_of_their_mean_size": 4.4}, "CCSD(T) against ωB97M-V": {"on_each_member's_sign": {"agree": 3, "disagree": 0}, "on_each_pair's_order": {"agree": 3, "disagree": 0}, "mean_difference": -0.0167, "mean_absolute_difference_as_percent_of_the_mean_size": 0.5, "mean_absolute_difference_in_changes_between_members_as_percent_of_their_mean_size": 2.9}}}, {"quantity": "the threshold at 0 K of dissociative attachment, with the electron on what remains, in eV", "methods_and_checks": ["A threshold is the least energy that an electron has to bring for the parts at rest, with no barrier or resonance calculated, and a negative one means that the step gives out energy. Single points in PySCF, in a triple-zeta basis with diffuse functions (quadruple zeta for CCSD(T)), on ωB97X-D3(BJ) structures, with a shared spin–orbit shift and, unless the value is vertical, zero-point energy. A member may never have been made. Each ion has the lowest form that any start reached. Other isomers weren't searched for, and may lie lower. Thresholds of attachment aren't checked against measurements."], "members": [{"member": "e⁻ + AsH3 → AsH2⁻ + H", "ωB97M-V": 1.91, "PBE0-D3(BJ)": 1.87, "r²SCAN-D4": 1.89, "B2GP-PLYP-D3(BJ)": 1.9, "CCSD(T)": 1.89}, {"member": "e⁻ + AsH2(NEtMe) → AsH(NEtMe)⁻ + H", "ωB97M-V": 1.88, "PBE0-D3(BJ)": 1.85, "r²SCAN-D4": 1.86, "B2GP-PLYP-D3(BJ)": 1.87, "CCSD(T)": 1.85}, {"member": "e⁻ + AsH(NEtMe)2 → As(NEtMe)2⁻ + H", "ωB97M-V": 1.98, "PBE0-D3(BJ)": 1.98, "r²SCAN-D4": 1.96, "B2GP-PLYP-D3(BJ)": 2.0, "CCSD(T)": 1.98}], "agreement": {"margin": 0.05, "all methods": {"on_each_member's_sign": {"agree": 3, "disagree": 0}, "on_each_pair's_order": {"agree": 2, "disagree": 0, "too_close_to_tell": 1}}, "PBE0-D3(BJ) against ωB97M-V": {"on_each_member's_sign": {"agree": 3, "disagree": 0}, "on_each_pair's_order": {"agree": 2, "disagree": 0, "too_close_to_tell": 1}, "mean_difference": -0.0233, "mean_absolute_difference_as_percent_of_the_mean_size": 1.2, "mean_absolute_difference_in_changes_between_members_as_percent_of_their_mean_size": 40.0}, "r²SCAN-D4 against ωB97M-V": {"on_each_member's_sign": {"agree": 3, "disagree": 0}, "on_each_pair's_order": {"agree": 2, "disagree": 0, "too_close_to_tell": 1}, "mean_difference": -0.02, "mean_absolute_difference_as_percent_of_the_mean_size": 1.0, "mean_absolute_difference_in_changes_between_members_as_percent_of_their_mean_size": 0.0}, "B2GP-PLYP-D3(BJ) against ωB97M-V": {"on_each_member's_sign": {"agree": 3, "disagree": 0}, "on_each_pair's_order": {"agree": 2, "disagree": 0, "too_close_to_tell": 1}, "mean_difference": 0.0, "mean_absolute_difference_as_percent_of_the_mean_size": 0.7, "mean_absolute_difference_in_changes_between_members_as_percent_of_their_mean_size": 30.0}, "CCSD(T) against ωB97M-V": {"on_each_member's_sign": {"agree": 3, "disagree": 0}, "on_each_pair's_order": {"agree": 2, "disagree": 0, "too_close_to_tell": 1}, "mean_difference": -0.0167, "mean_absolute_difference_as_percent_of_the_mean_size": 0.9, "mean_absolute_difference_in_changes_between_members_as_percent_of_their_mean_size": 30.0}}}]}